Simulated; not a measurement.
{"formula": "Ni3MoTe4", "space_group": "P-43m", "property": "magnetocrystalline anisotropy and orbital moments", "method": {"name": "r²SCAN with spin–orbit coupling, by second variation with a local stand-in for r²SCAN's exchange–correlation kernel in the spins' response", "program": "dft", "known_error": "We haven't tested its orbital moments against measurements."}, "notes": ["Orbital moments are means over a site's atoms, within atomic spheres, in second variation, and positive where parallel to the atom's spin.", "The finest k-mesh has 256 points, with 111 empty bands and a smearing of 0.1 eV."], "caution": "The crystal's structure or ground state is in some doubt; see the notes after the results.", "structure": {"cell": {"a": 5.742}, "sites": [["Ni", "3c", 0, 0.5, 0.5], ["Mo", "1b", 0.5, 0.5, 0.5], ["Te", "4e", 0.2405, 0.2405, 0.2405]], "relaxed_in": "r²SCAN", "starting_structure": "a calculated one, made by putting other elements into a structure from the Materials Project or the Crystallography Open Database and relaxing it with the learned potential PET-OMat"}, "values": {"anisotropy_constant_MJ_per_m3": null, "spin_magnetisation_T": 0.1, "orbital_moments_μB": {"spins along a": {"Ni": 0.032, "Mo": -0.013}}}, "ground_state": {"method": "r²SCAN", "program": "dft", "energy_above_hull_meV_per_atom": 42, "magnetic_order": "ferromagnetic"}, "notes_on_the_results": {"notes": ["Spin–orbit coupling is added to the collinear state by second variation. In r²SCAN the spin moments within atomic spheres are Ni 0.38, Mo 0.13, Te 0.04 μB.", "The crystal and its order are cubic, so to second order in the coupling no direction is favoured. The fourth-order constant that is left isn't calculated. In a metal it is usually some hundredths of a MJ/m³, but can be much more where an atom has a large orbital moment.", "The remaining notes are on the crystal's structure and ground state.", "DFT often gives a metal weak moments that the real one lacks, so this one's may not be real."]}, "run_times": {"this_property": ["r²SCAN single point with force-theorem magnetic anisotropy (8 atoms, 256 k-points, spin-polarised): 2.4 min on 4 vCPUs (Intel Xeon)."]}}